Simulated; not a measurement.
{"formula": "CaMgGa2", "space_group": "P4/mmm", "property": "orbital make-up of the electronic states", "method": {"name": "r²SCAN, with Löwdin's projections of the states", "program": "our DFT code", "known_error": "In our tests on 61 crystals, our DFT code and VASP agreed within 0.05 eV on a centre and 1 point on a share nine times in ten, but another choice of orbitals often changes a share by 10 to 60% of itself, and typically moves a centre by 0.1 eV, or by 0.3 for an early metal's d and 0.7 for a metal's p."}, "notes": ["Our DFT code projects the states on free atoms' orbitals, made orthogonal by Löwdin's method, and our own script averages over energy, so counts and shares are approximate.", "A shell's centre is the mean energy of the middle 80% of its filled states, over all its element's atoms, and its marks are the means around their 10% and 90% points. Its count includes its share of the bonds, so a formally empty shell has one too.", "Energies are from the Fermi level, and states are counted down to −17 eV. A shell may have gaps between its marks, so its centre is a mean and needn't be a level. Weight in a distant band can pull a mark far out, and the centre too.", "Densities of states are of both spins, and are converged to about 5%, except beside narrow peaks and in dips. Those at the Fermi level are averaged over about 0.1 eV, so beside a steep edge they take in its tail.", "The rest of the states lies in shells that aren't named, such as most elements' outer s, or in no orbital, as between the atoms. Most metals' empty p shells aren't projected on, so their neighbours' counts and shares take in part of that weight.", "The empty d shell of Ca is projected on for the shares, and not for the counts.", "The d shell of Ca is wide enough to take in part of the neighbours' states, so its weight at the Fermi level can be too high."], "values": {"filled_shells": {"Ga 4s": {"electrons_per_atom": 1.5, "centre_eV": -5.95, "lower_mark_eV": -8.4, "upper_mark_eV": -2.1}, "Ga 4p": {"electrons_per_atom": 2.8, "centre_eV": -2.34, "lower_mark_eV": -6.2, "upper_mark_eV": -0.6}}, "states_at_the_fermi_level_per_eV_per_atom": 0.27, "mean_states_per_eV_per_atom_in_ranges_from_the_fermi_level": {"−1.5 to 0 eV": 0.41, "−0.3 to 0 eV": 0.28, "0 to 0.3 eV": 0.29, "0 to 1.5 eV": 0.4}, "shares_at_the_fermi_level_percent": {"Ga 4p": 63, "Ca 3d": 20, "Ga 4s": 9, "the rest": 7}, "states_at_the_fermi_level_per_eV_per_atom_of_its_element": {"Ca 3d": 0.21, "Ga 4s": 0.052, "Ga 4p": 0.34}}, "structure": {"cell": {"a": 3.467, "c": 6.998}, "sites": [["Ca", "1a", 0, 0, 0], ["Mg", "1b", 0, 0, 0.5], ["Ga", "2h", 0.5, 0.5, 0.2907]], "relaxed_in": "r²SCAN", "starting_structure": "a calculated one from the Alexandria database"}, "ground_state": {"method": "r²SCAN", "program": "our DFT code", "energy_above_hull_meV_per_atom": 100, "magnetic_order": "none"}, "notes_on_the_results": {"notes": ["Within 1.5 eV of the Fermi level the density of states, per eV and atom and averaged over about 0.1 eV, is highest (0.56) at −1.05 eV. It stays above half of that from −2.98 to −0.18 eV, which reaches beyond those 1.5 eV. Within 1.5 eV of the Fermi level it is lowest (0.26) at −0.05 eV.", "The remaining notes are on the crystal's structure and ground state.", "Another structure of this formula, one from Alexandria in space group Pnma, lies 73 meV per atom below the crystal."]}, "run_times": {"this_property": ["Our DFT code, r²SCAN single point with density of states, 2 runs (4 atoms, 500 k-points, 3,610-point k-mesh for the density of states): 23 to 28 s each on 4 vCPUs (Intel Xeon).", "Of these, the runs added for the analysis of the shells (methods run: r²SCAN) used 92 vCPU-seconds.", "Of these, the runs added for the analysis of the Fermi level (methods run: r²SCAN) used 1.9 vCPU-minutes.", "A calculation may also rest on runs that weren't added for it."]}}